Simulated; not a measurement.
{"formula": "In4GeS4", "space_group": "Pa-3", "property": "band gap under pressure", "method": {"name": "r²SCAN, from cells of slightly less and more volume with the shape and atoms relaxed, at 0 K", "program": "dft", "known_error": "In our tests of r²SCAN on nine mostly stiff crystals without moments, the gap's dE/d ln V was on average 1.0 eV from the measured one and its dE/dP 7 meV per GPa, though a soft crystal's error per GPa can be many times that."}, "notes": ["The remaining notes are on the crystal's structure and ground state.", "The gap in r²SCAN is typically 20 to 30% too narrow, by our tests."], "structure": {"cell": {"a": 12.304}, "sites": [["In", "8c", 0.2237, 0.2237, 0.2237], ["In", "24d", 0.0355, 0.5603, 0.7256], ["Ge", "8c", 0.1009, 0.1009, 0.1009], ["S", "8c", 0.4234, 0.4234, 0.4234], ["S", "24d", 0.0771, 0.7464, 0.1691]], "relaxed_in": "r²SCAN", "starting_structure": "a measured one from the Crystallography Open Database"}, "values": {"gap_slope_with_pressure_meV_per_GPa": 82.8, "gap_slope_with_log_volume_eV": -2.71, "least_direct_gap_slope_with_log_volume_eV": -2.71, "hydrostatic_bulk_modulus_GPa": 32.8}, "ground_state": {"method": "r²SCAN", "program": "dft", "energy_above_hull_meV_per_atom": 0, "band_gap_eV": 1.62, "magnetic_order": "none"}, "notes_on_the_results": {"notes": ["With 2% less and more volume (steps of 0.02 in ln V), and the shape and atoms relaxed, the pressure changes by +0.69 and −0.62 GPa, which is a bulk modulus of 32.8 GPa.", "The r²SCAN gap changes by +54 meV when squeezed and by −55 meV when stretched, so dE/d ln V is −2.71 eV and dE/dP is 82.8 meV per GPa.", "The gap stays direct, so the least direct gap has nearly the same slope."]}, "run_times": {"this_property": ["r²SCAN relaxation in a fixed cell, 3 runs (72 atoms, 3×3×3 k-mesh): from 35 s (3 steps) to 59 s (4 steps) on 16 vCPUs (AMD EPYC), summing to 2.5 min.", "r²SCAN single point with band energies, 3 runs (72 atoms, 2×2×2 k-mesh, bands at 24 k-points): 54 to 57 s each on 16 vCPUs (AMD EPYC), summing to 2.8 min.", "Together these used 85 vCPU-minutes."]}}